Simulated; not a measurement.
{"formula": "SrTa2S6", "space_group": "C2/m", "property": "orbital make-up of the electronic states", "method": {"name": "r²SCAN+rVV10, with Löwdin's projections of the states", "program": "our DFT code", "known_error": "In our tests on 61 crystals, our DFT code and VASP agreed within 0.05 eV on a centre and 1 point on a share nine times in ten, but another choice of orbitals often changes a share by 10 to 60% of itself, and typically moves a centre by 0.1 eV, or by 0.3 for an early metal's d and 0.7 for a metal's p."}, "notes": ["Our DFT code projects the states on free atoms' orbitals, made orthogonal by Löwdin's method, and our own script averages over energy, so counts and shares are approximate.", "A shell's centre is the mean energy of the middle 80% of its filled states, over all its element's atoms, and its marks are the means around their 10% and 90% points. Its count includes its share of the bonds, so a formally empty shell has one too.", "Energies are from the valence-band top, and states are counted down to −17 eV. A shell may have gaps between its marks, so its centre is a mean and needn't be a level. Weight in a distant band can pull a mark far out, and the centre too.", "The shares of the highest filled and the lowest empty state are means over any states that are degenerate with them. Those within 0.3 eV can differ, since a flatter band nearby can outweigh that state.", "The rest of the states lies in shells that aren't named, such as most elements' outer s, or in no orbital, as between the atoms. Most metals' empty p shells aren't projected on, so their neighbours' counts and shares take in part of that weight.", "The empty d shell of Sr is projected on for the shares, and not for the counts.", "The d shell of Sr is wide enough to take in part of the neighbours' states, so its weight in the filled states can be too high.", "These states are calculated without spin–orbit coupling, which would split Ta 5d.", "The remaining notes are on the crystal's structure and ground state.", "The gap in r²SCAN+rVV10 is typically 20 to 30% too narrow, by our tests."], "structure": {"cell": {"a": 11.876, "b": 4.669, "c": 9.033, "beta": 114.69}, "sites": [["Sr", "2a", 0, 0, 0], ["Ta", "4i", 0.1775, 0, 0.6224], ["S", "4i", 0.0078, 0, 0.68], ["S", "4i", 0.3066, 0, 0.4485], ["S", "4i", 0.3261, 0, 0.8805]], "relaxed_in": "r²SCAN+rVV10", "starting_structure": "a calculated one from the Alexandria database"}, "values": {"filled_shells": {"Ta 5d": {"electrons_per_atom": 3.5, "centre_eV": null, "lower_mark_eV": null, "upper_mark_eV": -1.3}, "S 3p": {"electrons_per_atom": 4.7, "centre_eV": -2.27, "lower_mark_eV": -4.4, "upper_mark_eV": -0.6}}, "shares_within_0.3_eV_of_the_valence_band_top_percent": {"S 3p": 92, "Ta 5d": 4, "Sr 4d": 2, "the rest": 2}, "shares_within_0.3_eV_of_the_conduction_band_bottom_percent": {"Ta 5d": 73, "S 3p": 16, "Sr 4d": 2, "the rest": 9}, "shares_of_the_highest_filled_state_percent": {"S 3p": 95, "Ta 5d": 2, "the rest": 3}, "shares_of_the_lowest_empty_state_percent": {"Ta 5d": 78, "S 3p": 13, "Sr 4d": 6, "the rest": 3}}, "ground_state": {"method": "r²SCAN+rVV10", "program": "our DFT code", "energy_above_hull_meV_per_atom": 101, "magnetic_order": "none"}, "notes_on_the_results": {"notes": ["Part of Ta 5d lies far down, among the s bands, which pull its lower mark down to −9.9 eV, and can pull its centre too, which comes out at −3.51 eV, so neither is given as a value."]}, "run_times": {"this_property": ["Our DFT code, r²SCAN+rVV10 single point with density of states, 2 runs (9 atoms, 6×6×6 k-mesh, 14×14×14 k-mesh for the density of states): 44 to 49 s each on 16 vCPUs (AMD EPYC).", "Of these, the runs added for the analysis of the shells (methods run: r²SCAN+rVV10) used 12 vCPU-minutes.", "Of these, the runs added for the analysis of the band edges (methods run: r²SCAN+rVV10) used 13 vCPU-minutes.", "A calculation may also rest on runs that weren't added for it."]}}